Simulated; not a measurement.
{"formula": "CaRh2", "space_group": "Fd-3m", "property": "relaxed structure and formation energy", "method": {"name": "r²SCAN", "program": "dft", "known_error": "On alloys and other crystals with few anions or none in our tests, it missed measured formation enthalpies by 0.05 eV per atom and volumes by 1.5% on average."}, "notes": ["A learned potential took the relaxation's first steps, and DFT finished it. No distortion of lower symmetry was looked for, except any that an order of spins or orbitals brings, so the crystal may be unstable against one.", "The hull is built from a list of measured and predicted phases of these elements, in the same method. Most of those were relaxed by a learned potential and then loosely by DFT, which in a few left the potential's cell as it was.", "In our tests the cohesive energies of 22 transition metals missed by 0.4 eV per atom on average, and a compound carries its elements' errors in proportion.", "The states at the Fermi level are averaged over about 0.1 eV.", "The formation energy is relative to fcc Ca and fcc Rh.", "A real form can lie above another if it is made at high pressure or temperature. DFT can also misrank two forms, as r²SCAN puts rutile above anatase, and hcp Co above bcc."], "caution": "Some of these results are doubtful; see the notes after them.", "values": {"formation_energy_eV_per_atom": -0.441, "energy_above_hull_meV_per_atom": 7, "cohesive_energy_eV_per_atom": 4.76, "band_gap_eV": 0.0, "states_at_fermi_level_per_eV_per_atom": 1.13, "unenhanced_sommerfeld_coefficient_mJ_per_K2_per_mol_of_atoms": 2.67, "density_g_per_cm3": 7.74, "volume_Å3_per_atom": 17.59, "magnetic_order": "none", "dimensions_of_bonding": 3, "is_polar": false, "nearest_neighbours_Å": {"Rh–Rh": 2.65, "Ca–Rh": 3.11}, "neighbours": {"Ca": "12 Rh at 3.11 Å and 4 Ca at 3.25 Å", "Rh": "6 Rh at 2.65 Å and 6 Ca at 3.11 Å [icosahedron]"}, "lowest_mixture_of_other_formulas": [{"formula": "CaRh3", "space_group": "R-3m", "share_of_atoms": 0.667, "formation_energy_eV_per_atom": -0.284, "structure_is_from": "Alexandria"}, {"formula": "CaRh", "space_group": "Cmcm", "share_of_atoms": 0.333, "formation_energy_eV_per_atom": -0.348, "structure_is_from": "Alexandria"}], "energy_above_that_mixture_meV_per_atom": -136}, "measured": ["The measured superconducting critical temperature is 5.13 K, by magnetisation, resistivity and heat capacity (Górnicka et al., Journal of Alloys and Compounds, 2019).", "Measured: band gap 0 eV (C15, a metal, no gap)."], "structure": {"origin_choice": 2, "cell": {"a": 7.502}, "sites": [["Ca", "8a", 0.125, 0.125, 0.125], ["Rh", "16d", 0.5, 0.5, 0.5]], "relaxed_in": "r²SCAN", "before_relaxation": {"source": "a calculated one from the Materials Project", "space_group": "Fd-3m", "origin_choice": 2, "cell": {"a": 7.514}, "sites": [["Ca", "8a", 0.125, 0.125, 0.125], ["Rh", "16d", 0.5, 0.5, 0.5]]}}, "notes_on_the_results": {"notes": ["The crystal lies 7 meV per atom above another structure of this formula, one built by analogy with a form of Ca₂RhAl₃, in space group P6_3/mmc. That structure has a formation energy of −0.448 eV per atom and 17.5 Å³ per atom, and is listed with 12 atoms in its primitive cell. On its own mesh of k-points, that structure's gap is zero in r²SCAN.", "The relaxed crystal is itself among the listed phases, one from the Materials Project, and the Materials Project or the COD lists a sample in its space group.", "No lower state came from starting with parallel or opposed spins."]}, "run_times": {"relaxation_and_ground_state": ["r²SCAN single point, 12 runs: from 3 s (6 atoms, 7×7×7 k-mesh, light settings) to 84 s (12 atoms, 256 k-points, spin-polarised, light settings) on 4 vCPUs, summing to 4.7 min.", "r²SCAN relaxation, 2 runs (6 atoms, 7×7×7 k-mesh, spin-polarised, 4 steps): 26 to 42 s each on 4 vCPUs.", "r²SCAN single point with band energies (6 atoms, 432 k-points, bands at 83 k-points): 7 s on 4 vCPUs (AMD EPYC).", "Together these used 24 vCPU-minutes."]}}